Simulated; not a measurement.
{"formula": "SrCo2Cl6", "space_group": "C2/c", "property": "relaxed structure and formation energy", "method": {"name": "r²SCAN+U+rVV10 (U = 2.3 eV on Co)", "program": "dft", "known_error": "On oxides and halides with a U in our tests, it missed measured formation enthalpies by 0.03 eV per atom and volumes by 2% on average. Its competing phases and elements may have used any of our builds. Put on one zero, their energies agreed within 0.13 meV per atom in nine of ten, but about one magnetic run in fifty ended in another state."}, "notes": ["A learned potential took the relaxation's first steps, and DFT finished it. No distortion of lower symmetry was looked for, except any that an order of spins or orbitals brings, so the crystal may be unstable against one.", "The hull is built from a list of measured and predicted phases of these elements, in the same method. Most of those were relaxed by a learned potential and then loosely by DFT, which in a few left the potential's cell as it was.", "The energies of the metals with a U, and of O₂, F₂ and Cl₂, each have a shift that is fitted to measured formation enthalpies.", "A label such as Cl1 counts that element's sites, in the structure's order.", "Our list of phases has no other structure of this formula, so none was compared.", "In our tests on five chlorides and bromides, the gap in r²SCAN with a U was up to 1.5 eV too narrow.", "r²SCAN+U+rVV10 can choose the wrong magnetic order, or give one to a crystal that really has none."], "caution": "Some of these results are doubtful; see the notes after them.", "values": {"formation_energy_eV_per_atom": -1.57, "energy_above_hull_meV_per_atom": 89, "band_gap_eV": 3.36, "gap_is_direct": false, "least_direct_gap_eV": 3.38, "density_g_per_cm3": 3.0, "volume_Å3_per_atom": 25.74, "magnetic_order": "antiferromagnetic", "kind_of_order_is_decided_in_this_method": true, "net_moment_μB_per_formula_unit": 0.0, "dimensions_of_bonding": 3, "is_polar": false, "nearest_neighbours_Å": {"Co–Cl": 2.23, "Sr–Cl": 2.88}, "neighbours": {"Sr": "8 Cl at 2.88 to 3.28 Å [SrCl₈ square antiprism]", "Co": "4 Cl (1 at 2.23, 1 at 2.26 and 2 at 2.33 Å) [CoCl₄ tetrahedron, angles 100 to 123°]", "Cl1": "1 Co at 2.26 Å and 2 Sr at 2.93 and 3.04 Å", "Cl2": "2 Co at 2.33 Å (106° apart) and 1 Sr at 3.28 Å", "Cl3": "1 Co at 2.23 Å and 1 Sr at 2.88 Å"}, "shortest_distances_of_other_pairs_Å": {"Co–Co": 3.72, "Sr–Co": 3.99}, "lowest_mixture_of_other_formulas": [{"formula": "CoCl2", "space_group": "R-3m", "share_of_atoms": 0.667, "formation_energy_eV_per_atom": -1.06, "structure_is_from": "the Materials Project"}, {"formula": "SrCl2", "space_group": "Pnma", "share_of_atoms": 0.333, "formation_energy_eV_per_atom": -2.857, "structure_is_by_analogy": true}], "energy_above_that_mixture_meV_per_atom": 89}, "structure": {"cell": {"a": 13.269, "b": 10.836, "c": 6.855, "beta": 109.97}, "sites": [["Sr", "4e", 0, 0.1608, 0.25], ["Co", "8f", 0.196, 0.4332, 0.2171], ["Cl", "8f", 0.1229, 0.0538, 0.6539], ["Cl", "8f", 0.1397, 0.3971, 0.4989], ["Cl", "8f", 0.1207, 0.2726, 0.0183]], "relaxed_in": "r²SCAN+U+rVV10 (U = 2.3 eV on Co)", "before_relaxation": {"source": "a calculated one from the Alexandria database", "space_group": "C2/c", "cell": {"a": 13.282, "b": 12.339, "c": 6.946, "beta": 105.44}, "sites": [["Sr", "4e", 0, 0.1262, 0.25], ["Co", "8f", 0.2004, 0.4265, 0.2558], ["Cl", "8f", 0.1206, 0.0667, 0.6545], ["Cl", "8f", 0.1401, 0.4412, 0.5316], ["Cl", "8f", 0.1424, 0.265, 0.1273]]}}, "notes_on_the_results": {"notes": ["The crystal's relaxation moved far from the starting structure.", "Through its 8 Cl, Sr shares edges with 2 Sr and 2 Co, and corners with 6 Co. Through its 4 Cl, Co shares an edge with 1 Sr, and corners with 3 Sr and 2 Co (Co–Cl–Co 106°).", "The formation energy is relative to fcc Sr (ferromagnetic in r²SCAN+rVV10, unlike the real metal; the moments lower that metal by about 8 meV per Sr atom), Co's fitted energy and Cl₂'s fitted energy.", "The SrCl₂ in the mixture lies 9 meV per atom below a measured form, which is in space group Fm-3m (COD 1541509).", "Occupations of the d shells' natural orbitals, out of 1 for each spin, with U = 2.3 eV on Co: Co, majority 1.00 × 4, 0.99 and minority 0.99 × 2, 0.14, 0.11, 0.08.", "The electrons with a U may settle in several states, and this is the lowest that a search found in this cell.", "The band gap is indirect, from the zone-boundary point k = (1, 0, −0.5) to a point near k = (0.48, 0, 0.34). The least direct gap lies at a point near k = (1.2, 0, −0.34). Here k is in the reciprocal axes of the conventional cell."]}, "run_times": {"relaxation_and_ground_state": ["The learned potential PET-OMat, first guess at the structure, which DFT may not use (18 atoms): 16 s on 4 vCPUs (AMD EPYC).", "r²SCAN+U+rVV10 single point, 21 runs (spin-polarised): from 10 s (18 atoms, 24 k-points) to 57 s (18 atoms, 96 k-points) on 16 vCPUs (Intel Xeon), summing to 8.7 min.", "r²SCAN+U+rVV10 single point, 3 runs (18 atoms, light settings): from 21 s (24 k-points) to 40 s (12 k-points, spin-polarised) on 4 vCPUs (Intel Xeon), summing to 90 s.", "r²SCAN+U+rVV10 search for the lowest filling of the orbitals, 2 runs (18 atoms, 9 k-points, spin-polarised, light settings): 2.1 to 4.8 min each on 4 vCPUs (Intel Xeon).", "r²SCAN+U+rVV10 relaxation, 2 runs (18 atoms, 24 k-points, spin-polarised): 18 s (2 steps) and 68 s (8 steps) on 16 vCPUs (Intel Xeon).", "r²SCAN+U+rVV10 single point with band energies, 3 runs (18 atoms, 96 k-points, spin-polarised): from 73 s (bands at 15 k-points) to 1.8 min (bands at 69 k-points) on 16 vCPUs (Intel Xeon), summing to 4.3 min.", "Together these used 4.4 vCPU-hours."]}}